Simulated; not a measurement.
{"formula": "CdSO4·H2O", "space_group": "P2_1/c", "property": "point defect", "of": {"defect": "N on O's site", "site": ["O", "4e", 0.2771, 0.098, 0.235]}, "method": {"name": "r²SCAN supercell at one k-point, searched from several starting structures in PBEsol, corrected for its size, and set against HSE06's band edges", "program": "VASP 6.6.1, with our DFT code for the band edges and the permittivity, and pydefect 0.10.1 for the correction", "known_error": "Twenty-four acceptors' levels were 0.26 eV from measured ones on average, and mostly too deep; formation energies were 0.5 eV off for Schottky and Frenkel pairs, nearly all in halides, and a like calculation of neutral oxygen vacancies was 0.8 eV off."}, "notes": ["H₂, N₂ and O₂ are taken as no richer than at 1000 K and 1 bar, and all else is at 0 K.", "The remaining notes are on the crystal's structure and ground state.", "The gap in r²SCAN is typically 20 to 30% too narrow, by our tests."], "caution": "Some of these results are doubtful; see the notes after them.", "structure": {"cell": {"a": 7.646, "b": 7.438, "c": 8.168, "beta": 122.5}, "sites": [["Cd", "4e", 0.2162, 0.2389, 0.4547], ["H", "4e", 0.2071, 0.5199, 0.6908], ["H", "4e", 0.4267, 0.0696, 0.3003], ["S", "4e", 0.2562, 0.6185, 0.2425], ["O", "4e", 0.1135, 0.7356, 0.6148], ["O", "4e", 0.1328, -0.0001, 0.7885], ["O", "4e", 0.2771, 0.098, 0.235], ["O", "4e", 0.3302, 0.5142, 0.1349], ["O", "4e", 0.4351, 0.6979, 0.4161]], "relaxed_in": "r²SCAN", "starting_structure": "a calculated one from the Materials Project"}, "values": {"host_band_gap_eV": 5.62, "stable_charges": [1, 0, -1], "transition_levels": [{"charges": "+1/0", "above_valence_band_eV": 1.89, "below_conduction_band_eV": 3.74}, {"charges": "0/-1", "above_valence_band_eV": 2.12, "below_conduction_band_eV": 3.5}], "formation_energy_with_fermi_level_at_valence_band_top_eV": {"+1": 1.61, "0": 3.5, "-1": 5.62}, "formation_energy_with_fermi_level_in_mid_gap_eV": 2.81, "growth_for_these_energies": {"favours_the_defect": "most", "chemical_potentials_from_elements_at_0_K_eV": {"N": -1.03, "O": -1.87}, "in_equilibrium_with": ["H₂ gas at 1000 K and 1 bar", "N₂ gas at 1000 K and 1 bar", "solid CdSO₄ from the Materials Project"]}, "unpaired_electrons": {"+1": 0, "0": 1, "-1": 0}, "capture_of_a_carrier": {"charge_before": 0, "captures": "electron", "zero_phonon_line_eV": 3.5, "relaxation_energy_eV": 1.29, "mean_phonon_energy_meV": 91, "huang_rhys_factor": null, "classical_barrier_to_nonradiative_capture_eV": 0.95, "emission_peak_if_radiative_eV": 2.21, "emission_width_at_300_K_eV": 0.83}}, "ground_state": {"method": "r²SCAN", "program": "our DFT code", "energy_above_hull_meV_per_atom": 0, "magnetic_order": "none"}, "notes_on_the_results": {"notes": ["Charges from +1 to −1 were calculated, in a supercell of 108 atoms whose images lie 10.6 Å apart. There, at one mean-value k-point, away from Γ, VASP relaxed twelve defect structures with PBEsol, and then, with r²SCAN, the best at each charge that the defect held. A relaxation stops, often at its first step in the second functional, once it is predicted to gain under 4 meV more in the first or 8 meV in the second, and that gain is counted. One that runs out of steps may have up to 50 meV left. The size correction (after Kumagai and Oba) uses a static permittivity of 6.5 to 7.8 by axis. Of three sites it is on the one that is lowest at a charge of −1, by 0.37 and 0.63 eV in PBEsol. Its other charges were started only there, and on another site its levels may differ. Of the five sites that O has, only three were calculated.", "Aligned by the mean electrostatic potential, HSE06's valence-band top lies 0.81 eV below r²SCAN's, and its conduction-band bottom 0.42 eV above r²SCAN's, whose gap is 4.39 eV with the supercell's settings. Unless it is said below, a deep level stays put while those edges move, so its depth changes by that edge's shift.", "At a charge of −1, it has 2 H at 1.02 Å, where O had 2 H at 0.99 Å. At a charge of 0, with one unpaired electron and 75% of the atoms' spin on one N, it has 2 H at 1.03 Å, where O had 2 H at 0.99 Å. At a charge of +1, it has 2 H at 1.03 Å, where O had 2 H at 0.99 Å, and lies 1.0 Å off the site, and 2 H atoms have moved 0.7 to 0.9 Å off their sites.", "At a charge of 0 the defect can capture an electron from the conduction-band bottom, which frees 3.50 eV. The atoms then move, by 3.8 amu^½ Å in mass-weighted distance, and give 1.29 eV to phonons, so the emission peaks at 2.21 eV. Of that relaxation, 0.44 eV is the correction for the cell's size, mostly for the ions' polarisation beyond it. The motion and its forces are only those within the cell. By the forces that set off that motion, the phonons' mean energy is 91 meV, and so the Huang–Rhys factor is 14. That makes the band 0.81 eV wide at half its height in the cold, and 0.83 eV at 300 K. The two states' parabolas cross 0.95 eV up, which is the classical barrier to capture without light. Any error in HSE06's gap passes into these energies. Stiff modes rule the phonons' mean energy, and far softer ones the atoms' motion, so that Huang–Rhys factor can't be trusted. The electron is taken from its band's edge, though by this method it first traps itself in this crystal, by 0.25 eV, which would lower the zero-phonon line by as much. In our tests in GaN, this method's emission peaks were 0.15 to 0.9 eV too low.", "The charge 0 is stable by only 0.12 eV, which is within this method's error, so it may not be stable at all. Only the nearest neighbours are listed, so longer bonds may be left out. HSE06 often makes so wide a gap too narrow, by a few tenths of an eV or, in the widest, by over 2 eV, so levels may lie further from one edge or both than is given, and one just inside the true gap may be missed. The edges' error also passes into the formation energies of charged states, and of those with a shallow or localised carrier."]}, "run_times": {"this_property": ["Our DFT code, r²SCAN single point (36 atoms, 3×3×3 k-mesh): 8 s on 4 vCPUs (AMD EPYC).", "Our DFT code, HSE06 single point (36 atoms, 20 k-points): 95 s on 16 vCPUs (AMD EPYC).", "Our DFT code, r²SCAN single point with band energies (36 atoms, 48 k-points, bands at 4 k-points): 8 s on 16 vCPUs (AMD EPYC).", "Our DFT code, r²SCAN DFPT Γ-point phonons, permittivity and Born charges with their ground state (36 atoms, 3×3×3 k-mesh, further k-points of its own for the field's response): 82 s on 16 vCPUs (AMD EPYC).", "pydefect, finite-size charge corrections, 13 runs: 2 s each on 4 vCPUs (Intel Xeon), summing to 26 s.", "Its runs, timed or not, include those on the perfect crystal, and any on an element, but not those behind its hull of competing phases."]}}